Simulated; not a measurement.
{"formula": "PrNi4B", "space_group": "P6/mmm", "property": "relaxed structure and formation energy", "method": {"name": "r²SCAN", "program": "our DFT code", "known_error": "On compounds of trivalent lanthanides with 4f in the core in our tests, it missed measured volumes by 1.5% and five formation enthalpies by 0.1 eV per atom on average. Its competing phases and elements may have used one too. Put on one zero, their energies agreed within 0.13 meV per atom in nine of ten, but about one magnetic run in fifty ended in another state."}, "notes": ["A learned potential took the relaxation's first steps, and DFT finished it. No distortion of lower symmetry was looked for, except any that an order of spins or orbitals brings, so the crystal may be unstable against one.", "The hull is built from a list of measured and predicted phases of these elements, in the same method. Most of those were relaxed by a learned potential and then loosely by DFT, which in a few left the potential's cell as it was.", "The states at the Fermi level are averaged over about 0.1 eV.", "A label such as Pr1 counts that element's sites, in the structure's order.", "The formation energy is relative to double hcp Pr, ferromagnetic fcc Ni and α-rhombohedral B.", "Pr is calculated as trivalent, with its 4f electrons held in the core, so their moment and levels are left out. Its PAW file is pslibrary's, regenerated with an added f projector that was set by agreement with VASP.", "Holding 4f in the core leaves false steps in formation energy from one lanthanide to the next. The energy above the hull mostly cancels these steps. A frozen 4f shell overstates the lanthanides' contraction. In our r²SCAN tests against measured cells, insulators' volumes were typically 2% too large with Pr or Nd and 1 to 2% too small with Dy to Tm, against 0.5% too large with Y, La or Lu."], "structure": {"cell": {"a": 5.056, "c": 6.917}, "sites": [["Pr", "1a", 0, 0, 0], ["Pr", "1b", 0, 0, 0.5], ["Ni", "2c", "1/3", "2/3", 0], ["Ni", "6i", 0.5, 0, 0.2938], ["B", "2d", "1/3", "2/3", 0.5]], "relaxed_in": "r²SCAN", "before_relaxation": {"source": "a calculated one from the Materials Project", "space_group": "P6/mmm", "cell": {"a": 5.09, "c": 7.023}, "sites": [["Pr", "1a", 0, 0, 0], ["Pr", "1b", 0, 0, 0.5], ["Ni", "2c", "1/3", "2/3", 0], ["Ni", "6i", 0.5, 0, 0.2942], ["B", "2d", "1/3", "2/3", 0.5]]}}, "values": {"formation_energy_eV_per_atom": -0.37, "energy_above_hull_meV_per_atom": 0, "band_gap_eV": 0.0, "states_at_fermi_level_per_eV_per_atom": 0.38, "unenhanced_sommerfeld_coefficient_mJ_per_K2_per_mol_of_atoms": 0.91, "density_g_per_cm3": 8.38, "volume_Å3_per_atom": 12.76, "magnetic_order_without_4f_moments": "none", "dimensions_of_bonding": 3, "is_polar": false, "nearest_neighbours_Å": {"Ni–B": 2.04, "Ni–Ni": 2.5, "Pr–Ni": 2.9}, "neighbours": {"Pr1": "18 Ni (6 at 2.92 and 12 at 3.24 Å) and 2 Pr at 3.46 Å", "Pr2": "12 Ni at 2.90 Å, 6 B at 2.92 Å and 2 Pr at 3.46 Å", "Ni1": "9 Ni (6 at 2.50 and 3 at 2.92 Å) and 3 Pr at 2.92 Å", "Ni2": "2 B at 2.04 Å (91° apart), 6 Ni (2 at 2.50 and 4 at 2.53 Å) and 4 Pr (2 at 2.90 and 2 at 3.24 Å) [1 more Ni at 2.85 Å]", "B": "6 Ni at 2.04 Å and 3 Pr at 2.92 Å [BNi₆Pr₃ tricapped trigonal prism]"}, "lowest_mixture_of_other_formulas": [{"formula": "Pr3Ni13B2", "space_group": "P6/mmm", "share_of_atoms": 0.517, "formation_energy_eV_per_atom": -0.316, "structure_is_from": "the Materials Project"}, {"formula": "PrNi3B", "space_group": "Imma", "share_of_atoms": 0.374, "formation_energy_eV_per_atom": -0.413, "structure_is_by_analogy": true}, {"formula": "PrNi12B6", "space_group": "Cmc2_1", "share_of_atoms": 0.109, "formation_energy_eV_per_atom": -0.401, "structure_is_from": "the Materials Project"}], "energy_above_that_mixture_meV_per_atom": -8}, "notes_on_the_results": {"notes": ["Another structure of this formula, one built by analogy with a form of NdNi₄B, in space group Imma, lies 1 meV per atom below the crystal, which counts as a tie, and has nearly the same volume.", "The relaxed crystal is itself among the listed phases, one from the Materials Project, and the Materials Project or the COD lists a sample in its space group.", "No lower state came from starting with parallel or opposed spins."]}, "run_times": {"relaxation_and_ground_state": ["The learned potential PET-OMat, first guess at the structure, which DFT may not use (12 atoms): 9 s on 4 vCPUs (AMD EPYC).", "Our DFT code, r²SCAN single point, 10 runs (12 atoms): from 9 s (245 k-points, light settings) to 27 s (245 k-points, spin-polarised, light settings) on 4 vCPUs (AMD EPYC), summing to 2.4 min.", "Our DFT code, r²SCAN single point, 4 runs (24 atoms, spin-polarised, light settings): from 12 s (147 k-points) to 24 s (144 k-points) on 16 vCPUs (AMD EPYC), summing to 74 s.", "Our DFT code, r²SCAN relaxation (12 atoms, 384 k-points, 5 steps): 9 s on 16 vCPUs (AMD EPYC).", "Our DFT code, r²SCAN single point with band energies (12 atoms, 384 k-points, bands at 146 k-points): 12 s on 16 vCPUs (AMD EPYC).", "Together these used 36 vCPU-minutes."]}}